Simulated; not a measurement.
{"formula": "Na2AgP2O7", "space_group": "C2/c", "property": "magnetic ground state among collinear orders", "method": {"name": "r²SCAN", "program": "dft", "known_error": "On insulators without a U in our tests, it told rightly whether a magnet has a net moment or is an antiferromagnet in 124 of 135, missed measured ordered moments by 0.4 μB on average, and gave an order to 9 of 22 that really have none. Its competing phases and elements may have used any of our builds. Put on one zero, their energies agreed within 0.13 meV per atom in nine of ten, but about one magnetic run in fifty ended in another state."}, "notes": ["The moments are spins alone, and a site's is that within a sphere whose radius is about 0.4 of its atom's shortest bond.", "A label such as O2 counts that element's sites, in the structure's order."], "caution": "Some of these results are doubtful; see the notes after them.", "values": {"magnetic_order": "antiferromagnetic", "kind_of_order_is_decided_in_this_method": true, "net_moment_μB_per_formula_unit": 0.0, "site_moments_μB": {"Ag": [0.47, -0.47], "O2": [0.09, -0.09], "O3": [0.08, -0.08]}, "list_of_orders": [{"order": "spins opposed in all of the Ag–Ag pairs at 4.10 Å, none at 5.89 Å and none at 7.35 Å", "energy_meV_per_magnetic_atom": -8.5}, {"order": "the ground state's order (spins opposed in all of the Ag–Ag pairs at 4.10 Å, none at 5.89 Å and all at 7.35 Å)", "energy_meV_per_magnetic_atom": -8.5}, {"order": "spins opposed in all of the Ag–Ag pairs at 4.10 Å, all at 5.89 Å and half at 7.35 Å", "energy_meV_per_magnetic_atom": -8.2}, {"order": "spins opposed in half of the Ag–Ag pairs at 4.10 Å, none at 5.89 Å and half at 7.35 Å", "energy_meV_per_magnetic_atom": -4.4}, {"order": "parallel spins", "energy_meV_per_magnetic_atom": 0}]}, "structure": {"cell": {"a": 14.613, "b": 5.889, "c": 8.192, "beta": 114.56}, "sites": [["Na", "8f", 0.2327, 0.1319, 0.3021], ["Ag", "4a", 0, 0, 0], ["P", "8f", 0.1085, 0.3543, 0.8491], ["O", "4e", 0, 0.5246, 0.25], ["O", "8f", 0.1096, 0.2425, 0.0188], ["O", "8f", 0.1181, 0.1783, 0.7178], ["O", "8f", 0.1874, 0.4652, 0.3945]], "relaxed_in": "r²SCAN", "starting_structure": "a calculated one from the Open Quantum Materials Database"}, "ground_state": {"method": "r²SCAN", "program": "dft", "energy_above_hull_meV_per_atom": 0}, "notes_on_the_results": {"notes": ["By their coarse meshes of k-points, the list's energies can be several meV off.", "Spins are opposed in all of the Ag–Ag pairs at 4.10 Å and in none at 5.89 Å. The spins form alternating (001) layers, 3.7 Å apart.", "This is the lowest state found from nine collinear starts. The list's distances and energies, per Ag, are from rougher runs with fewer k-points, on the structure relaxed from parallel spins. With the full k-points, and relaxed only where that promised a gain, this state lies 8.5 meV per Ag below parallel spins. Relaxing this order promised next to no gain, so its structure is the one to which the parallel start relaxed. The order that is lowest in the list has no final run to set against this one, so the pattern of the opposed spins is in doubt. The list leaves out further states, from −4.3 up.", "Without a U, the gap in r²SCAN of a compound with moments on an open d shell can be several times too narrow."]}}